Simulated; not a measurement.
{"material": "Ce(001) on YF₃(001) (β-YF₃ structure)", "family": "metal films on oxides and halides", "design": {"metal": "Ce(001)", "substrate": "YF3(001)"}, "interface": "Ce(001) on YF₃(001) (β-YF₃ structure)", "metal_structure": "fcc", "model": "A clean film on a clean face, at 0 K. It is strained to a common cell with at least six of its atoms to a layer, and never to a smaller one or a multiple of that, even where the two lattices match, so it usually meets the face at many different sites. The work of adhesion is the work to part them, or twice the metal's surface energy if that is less. The contact angle follows from it by the Young–Dupré equation.", "method": "r²SCAN+rVV10 with PAW at 450 eV, in the DFT code. The learned potential PET-MAD searched for the face's reconstruction and the film's placing, and DFT relaxed the lowest that it found, with the ceramic's lower half held and the film's outer layers rigid. There is no dipole correction. Each material's crystal and surface energy, and an insulator's band edges, were calculated once beforehand, and aren't among this design's timed runs.", "check_against_measurements": {"summary": "The work of adhesion was compared with published wetting, mostly read at second hand (Harding 1970, Ogino 1973, Li 1992, Gladkikh 2015, and others). Nearly all is of liquid drops, whose works were divided by 0.78, the median ratio of the liquids' measured tensions to the calculated surface energies. On 46 pairs, changes were 0.73 J/m² off, against 0.84 for predicting none, but changes of substrate alone were no better than predicting none, and Fe, Co and Ni on silica came out about 1 J/m² too low. So the least change is supported only for a change of metal. A single contact angle, fitted to all pairs, does better, at 0.60. Pairs that reacted in the laboratory were left out, though some are allowed here, such as Ti on MgO. The angle was not scored, and the height and the barrier are unchecked. Three pairs that were found later, on Y₂O₃ and BaTiO₃, were missed by 0.4 to 0.6 J/m², and leave those figures nearly as they are. Only 16 of the listed crystals were compared, so the rest are unchecked, as are films of Sb, Bi and compounds.", "properties": {"work of adhesion": {"bar": "missed, with an error in a change of 0.73 J/m² where at most 0.45 was allowed, and 73% of signs right where 80% were needed", "least_change_taken_as_resolved": "0.8 J/m²"}}, "failed": {"a work of adhesion's change between two substrates": "an error in a change of 0.68 J/m², against a bar of 0.45 and 0.60 for predicting no change"}}, "known_limit": "The work to part is the strained film's, while the metal's surface energy is the unstrained one. The contact angle, the cap on the work of adhesion and any interface energy therefore mix the two, and may be biased where the strain changes the film's area by over 5%, as it does in this cell. The size of that bias wasn't calculated.", "warnings": ["To fit the cell, the film is strained by over 7% in one direction, far more than a thick film would hold. The work to part is that strained film's, while the metal's surface energy, which sets the contact angle and caps the work of adhesion, is the unstrained one."], "caution": "Some of these results are doubtful; see the notes after them.", "work_of_adhesion_J_per_m2": 1.05, "work_to_part_J_per_m2": 1.05, "work_to_part_before_sides_relax_J_per_m2": 1.74, "work_to_part_by_PET_MAD_J_per_m2": 1.33, "given_back_as_sides_relax_J_per_m2": {"film": 0.38, "ceramic": 0.31}, "contact_angle_degrees": 106, "metal_surface_energy_J_per_m2": 1.46, "ceramic_surface_energy_mean_of_both_faces_J_per_m2": 1.05, "first_layer_above_highest_ceramic_atom_angstrom": 2.06, "first_layer_to_nearest_ceramic_atom": {"Ce–F": {"least_angstrom": 2.4, "mean_angstrom": 2.77, "film_atoms": 9, "film_atoms_near_the_least": 7, "near_means_within_angstrom": 0.35}, "Ce–Y": {"least_angstrom": 3.47, "mean_angstrom": 3.66, "film_atoms": 9, "film_atoms_near_the_least": 7, "near_means_within_angstrom": 0.35}}, "in_the_top_angstrom_of_a_cell_of_the_bare_face": "3 F and 1 Y", "area_angstrom2": 87.0, "film_principal_strains": [-0.0134, -0.0817], "angle_as_laid_between_film_shortest_in_plane_bond_and_face_shortest_repeat_degrees": 47.1, "k_mesh": [3, 3, 1], "electron_barrier_with_HSE06_edges_eV": 2.62, "ceramic_HSE06_gap_on_its_mesh_eV": 10.32, "barrier_range_over_the_middle_atoms_eV": 0.94, "barrier_definition": "The bulk's HSE06 conduction edge, lined up on the electrostatic potential at the slab's middle atoms, less the slab's r²SCAN+rVV10 Fermi level. The range is the span of those atoms' line-ups. That span is between single sites of a thin, relaxed slab, and isn't the mean's error. In 173 test designs the innermost atoms alone moved the mean by at most about 0.25 eV.", "bulk_HSE06_and_r2SCAN_edges_seconds_on_16_CPUs": 31, "crystals": ["YF₃ is indexed in Pnma, with a = 6.364 Å, b = 6.838 Å, c = 4.347 Å, as DFT relaxed it. It started from the Crystallography Open Database's entry 4124705, which PET-MAD relaxed first."], "structure_relaxed_by_PET_MAD": {"cell_angstrom": [[6.364, 6.838, 0.0], [-6.364, 6.838, 0.0], [0.0, 0.0, 28.924]], "elements": ["F", "F", "F", "F", "F", "F", "Y", "Y", "Y", "Y", "F", "F", "F", "F", "F", "F", "F", "F", "F", "F", "F", "F", "Y", "Y", "Y", "Y", "F", "F", "F", "F", "F", "F", "F", "F", "F", "F", "F", "F", "Y", "Y", "Y", "Y", "F", "F", "F", "F", "F", "F", "F", "F", "F", "F", "F", "F", "Y", "Y", "Y", "Y", "F", "F", "F", "F", "F", "F", "Ce", "Ce", "Ce", "Ce", "Ce", "Ce", "Ce", "Ce", "Ce", "Ce", "Ce", "Ce", "Ce", "Ce", "Ce", "Ce", "Ce", "Ce", "Ce", "Ce", "Ce", "Ce", "Ce", "Ce", "Ce", "Ce", "Ce", "Ce", "Ce", "Ce", "Ce", "Ce", "Ce", "Ce", "Ce", "Ce"], "positions_angstrom": [[2.521, 3.184, 5.501], [2.521, 10.023, 5.501], [-3.842, 7.071, 5.5], [2.522, 7.071, 5.5], [0.271, 5.128, 6.167], [0.271, 11.967, 6.167], [-2.383, 8.547, 6.3], [3.981, 8.547, 6.3], [2.376, 5.128, 6.665], [-3.988, 5.128, 6.665], [-0.283, 8.548, 6.825], [-0.283, 1.709, 6.825], [-2.026, 10.697, 6.897], [-2.026, 3.858, 6.897], [4.338, 6.398, 6.897], [-2.026, 6.398, 6.897], [1.156, 3.779, 8.04], [1.156, 10.618, 8.04], [1.156, 6.478, 8.039], [-5.208, 6.478, 8.039], [-3.347, 8.548, 8.199], [3.018, 8.548, 8.199], [-0.738, 11.967, 8.245], [-0.738, 5.129, 8.245], [0.832, 1.71, 8.853], [0.832, 8.548, 8.853], [3.321, 5.129, 8.955], [-3.043, 5.129, 8.955], [-1.056, 9.826, 9.094], [-1.056, 2.987, 9.094], [-1.056, 7.271, 9.094], [5.308, 7.271, 9.094], [2.123, 2.957, 10.384], [2.156, 9.818, 10.3], [-4.191, 7.287, 10.333], [2.138, 7.283, 10.274], [0.223, 5.065, 10.476], [0.235, 11.957, 10.446], [-2.298, 8.543, 10.519], [4.023, 8.546, 10.49], [2.409, 5.166, 10.963], [-3.886, 5.113, 11.023], [-0.162, 8.586, 11.214], [-0.154, 1.702, 11.08], [-2.122, 10.673, 11.432], [-2.039, 3.794, 11.358], [4.297, 6.417, 11.327], [-2.007, 6.428, 11.362], [1.392, 3.962, 12.706], [1.22, 10.686, 12.549], [1.176, 6.42, 12.508], [-5.09, 6.356, 12.534], [-3.173, 8.504, 12.708], [3.05, 8.442, 12.638], [-0.691, 11.955, 12.615], [-0.728, 5.099, 12.733], [1.007, 1.725, 12.945], [0.896, 8.578, 13.224], [3.632, 5.392, 13.582], [-2.856, 5.116, 13.35], [-0.879, 10.001, 13.822], [-0.799, 2.976, 13.574], [-0.831, 7.164, 13.791], [5.636, 7.188, 13.538], [0.019, 16.738, 16.134], [0.782, 13.532, 15.965], [-3.33, 18.094, 15.637], [-2.567, 14.439, 15.046], [-0.284, 10.821, 16.192], [-4.286, 15.612, 16.621], [2.172, 18.103, 15.268], [3.66, 15.015, 15.343], [0.048, 20.176, 16.236], [-0.446, 18.481, 18.319], [1.528, 15.765, 18.25], [3.558, 13.941, 17.776], [-2.522, 16.196, 18.706], [-1.1, 13.749, 18.07], [1.183, 11.47, 18.396], [-4.248, 13.449, 18.724], [-3.172, 11.082, 17.71], [-0.764, 8.779, 18.642], [-0.63, 16.021, 21.113], [1.492, 13.741, 21.113], [-2.751, 18.3, 21.113], [-2.751, 13.741, 21.113], [-0.63, 11.462, 21.113], [-4.873, 16.021, 21.113], [1.492, 18.3, 21.113], [3.613, 16.021, 21.113], [-0.63, 20.58, 21.113], [-0.63, 18.3, 23.424], [1.492, 16.021, 23.424], [3.613, 13.741, 23.424], [-2.751, 16.021, 23.424], [-0.63, 13.741, 23.424], [1.492, 11.462, 23.424], [-4.873, 13.741, 23.424], [-2.751, 11.462, 23.424], [-0.63, 9.182, 23.424]]}, "structure_relaxed_by_DFT": {"cell_angstrom": [[6.364, 6.838, 0.0], [-6.364, 6.838, 0.0], [0.0, 0.0, 28.924]], "elements": ["F", "F", "F", "F", "F", "F", "Y", "Y", "Y", "Y", "F", "F", "F", "F", "F", "F", "F", "F", "F", "F", "F", "F", "Y", "Y", "Y", "Y", "F", "F", "F", "F", "F", "F", "F", "F", "F", "F", "F", "F", "Y", "Y", "Y", "Y", "F", "F", "F", "F", "F", "F", "F", "F", "F", "F", "F", "F", "Y", "Y", "Y", "Y", "F", "F", "F", "F", "F", "F", "Ce", "Ce", "Ce", "Ce", "Ce", "Ce", "Ce", "Ce", "Ce", "Ce", "Ce", "Ce", "Ce", "Ce", "Ce", "Ce", "Ce", "Ce", "Ce", "Ce", "Ce", "Ce", "Ce", "Ce", "Ce", "Ce", "Ce", "Ce", "Ce", "Ce", "Ce", "Ce", "Ce", "Ce", "Ce", "Ce"], "positions_angstrom": [[2.521, 3.184, 5.501], [2.521, 10.023, 5.501], [-3.842, 7.071, 5.5], [2.522, 7.071, 5.5], [0.271, 5.128, 6.167], [0.271, 11.967, 6.167], [-2.383, 8.547, 6.3], [3.981, 8.547, 6.3], [2.376, 5.128, 6.665], [-3.988, 5.128, 6.665], [-0.283, 8.548, 6.825], [-0.283, 1.709, 6.825], [-2.026, 10.697, 6.897], [-2.026, 3.858, 6.897], [4.338, 6.398, 6.897], [-2.026, 6.398, 6.897], [1.156, 3.779, 8.04], [1.156, 10.618, 8.04], [1.156, 6.478, 8.039], [-5.208, 6.478, 8.039], [-3.347, 8.548, 8.199], [3.018, 8.548, 8.199], [-0.738, 11.967, 8.245], [-0.738, 5.129, 8.245], [0.832, 1.71, 8.853], [0.832, 8.548, 8.853], [3.321, 5.129, 8.955], [-3.043, 5.129, 8.955], [-1.056, 9.826, 9.094], [-1.056, 2.987, 9.094], [-1.056, 7.271, 9.094], [5.308, 7.271, 9.094], [2.149, 2.967, 10.323], [2.174, 9.808, 10.255], [-4.181, 7.279, 10.275], [2.157, 7.269, 10.25], [0.259, 5.071, 10.374], [0.251, 11.936, 10.357], [-2.308, 8.537, 10.534], [4.033, 8.532, 10.513], [2.431, 5.16, 11.039], [-3.894, 5.097, 11.035], [-0.151, 8.563, 11.14], [-0.139, 1.708, 11.066], [-2.08, 10.661, 11.349], [-2.038, 3.783, 11.321], [4.345, 6.408, 11.252], [-2.028, 6.413, 11.333], [1.286, 3.908, 12.604], [1.171, 10.66, 12.453], [1.102, 6.404, 12.448], [-5.149, 6.351, 12.404], [-3.2, 8.538, 12.64], [3.028, 8.424, 12.582], [-0.708, 11.934, 12.611], [-0.755, 5.078, 12.721], [0.999, 1.674, 12.998], [0.852, 8.563, 13.22], [3.49, 5.34, 13.328], [-2.917, 5.057, 13.29], [-0.947, 9.967, 13.725], [-0.851, 2.92, 13.582], [-0.921, 7.17, 13.739], [5.571, 7.146, 13.509], [-0.042, 16.816, 16.071], [0.6, 13.728, 16.123], [-3.55, 18.478, 15.587], [-2.584, 14.578, 14.988], [-0.38, 10.641, 16.14], [-4.472, 15.543, 16.525], [2.062, 18.336, 15.294], [3.662, 15.17, 15.417], [0.049, 20.222, 16.088], [-0.612, 18.679, 18.198], [1.498, 16.011, 18.386], [3.469, 14.143, 17.866], [-2.572, 16.306, 18.515], [-1.133, 13.928, 18.214], [1.19, 11.508, 18.246], [-4.467, 13.473, 18.794], [-3.12, 11.202, 17.7], [-0.839, 9.009, 18.766], [-0.721, 16.056, 21.037], [1.4, 13.777, 21.037], [-2.842, 18.336, 21.037], [-2.842, 13.777, 21.037], [-0.721, 11.497, 21.037], [-4.964, 16.056, 21.037], [1.4, 18.336, 21.037], [3.522, 16.056, 21.037], [-0.721, 20.615, 21.037], [-0.721, 18.336, 23.347], [1.4, 16.056, 23.347], [3.522, 13.777, 23.347], [-2.842, 16.056, 23.347], [-0.721, 13.777, 23.347], [1.4, 11.497, 23.347], [-4.964, 13.777, 23.347], [-2.842, 11.497, 23.347], [-0.721, 9.218, 23.347]]}, "notes_on_the_results": {"warnings": ["The first layer's atoms have moved sideways against one another by 0.8 Å in rms, so that layer has turned or rearranged under the rest of the film, and the results are for that structure. In PET-MAD this placing takes 1.33 J/m² to part, against a median of 1.31 for all 16.", "Relaxed from where they part, the two sides would give 1.11 J/m². The work to part is less, since a side lies lower when it's relaxed as it was first made.", "In every placing that PET-MAD tried, some atom left its layer, so this interface is not abrupt."]}, "run_times": ["search of a film's placings with PET-MAD (100 atoms): 146 s on 16 vCPUs (AMD EPYC).", "r²SCAN+rVV10 relaxation of a slab, 6 runs (36 to 100 atoms): 1,448 to 5,297 s each on 16 vCPUs (AMD EPYC, Intel Xeon).", "r²SCAN+rVV10 relaxation of a slab, 2 runs (64 atoms): 53 to 223 s each on 16 vCPUs (AMD EPYC).", "r²SCAN+rVV10 levels of a slab (100 atoms): 1,278 s on 16 vCPUs (Intel Xeon)."]}